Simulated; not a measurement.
{"material": "amorphous P₁₁Se₆₂S₂₇", "nominal_atomic_percent": {"P": 11.0, "S": 27.0, "Se": 62.0}, "how_its_cells_were_made": "A learned potential (a NEP) cooled 6 melts of about 100 atoms (starting temperature 1200 K) at 0.7 K/ps, under 0.3 GPa, and another, PET-MAD, annealed them. VASP, in r²SCAN+rVV10 without spin, then relaxed each glass's atoms and volume at 0 K. The melts were cooled under a load, which was chosen to bring six trial glasses near their measured densities. So fast a quench leaves more disorder than a real glass has, and the composition may really crystallise or unmix.", "cell": "Number 5 of 6. One cell's values scatter about the glass's.", "atoms_in_the_cell": {"P": 10, "S": 27, "Se": 61}, "structure": {"method": "A learned potential's quench, last relaxed in r²SCAN+rVV10 by our DFT code.", "cubic_cell_side_angstrom": 14.368, "positions_angstrom": {"P": [[9.12, 3.36, 10.74], [11.64, 10.58, 11.27], [1.0, 1.01, 5.17], [3.52, 8.04, 6.95], [2.61, 7.07, 4.03], [11.39, 4.51, 0.41], [11.87, 2.09, 12.66], [2.22, 9.07, 13.31], [1.1, 4.28, 4.75], [2.21, 6.66, 11.11]], "S": [[0.66, 2.5, 3.68], [6.73, 12.5, 13.96], [5.77, 8.86, 14.13], [2.93, 10.11, 6.77], [12.92, 4.99, 6.64], [4.65, 6.54, 4.43], [2.08, 5.21, 3.1], [10.17, 1.66, 11.43], [13.65, 5.43, 4.81], [5.02, 8.32, 5.44], [2.05, 4.12, 6.41], [9.7, 13.68, 2.28], [0.3, 14.12, 9.32], [4.58, 3.73, 0.54], [3.03, 8.59, 11.39], [11.73, 3.13, 8.74], [7.89, 5.54, 8.12], [7.63, 7.89, 10.79], [11.14, 2.38, 0.29], [13.57, 8.2, 2.24], [8.29, 7.36, 7.32], [7.46, 2.94, 2.19], [11.06, 11.45, 7.5], [13.08, 11.46, 10.32], [4.58, 12.82, 9.09], [4.61, 7.83, 8.78], [13.14, 3.43, 12.12]], "Se": [[2.75, 8.24, 2.1], [1.24, 11.05, 12.7], [5.81, 11.17, 8.14], [9.27, 12.11, 6.3], [6.63, 8.81, 1.78], [13.52, 4.63, 1.22], [12.83, 0.09, 8.15], [2.68, 2.76, 0.66], [0.93, 14.22, 0.53], [12.59, 14.26, 12.53], [10.76, 4.78, 9.88], [5.41, 3.39, 2.65], [6.1, 13.53, 12.21], [9.2, 6.95, 5.32], [11.32, 3.32, 6.61], [3.64, 11.83, 2.62], [2.01, 2.77, 10.23], [12.33, 9.44, 13.14], [6.58, 3.12, 5.85], [1.5, 10.47, 8.4], [6.25, 4.86, 11.45], [12.89, 0.0, 2.73], [9.39, 0.07, 6.45], [9.98, 11.96, 11.74], [2.14, 5.4, 12.78], [0.42, 7.09, 8.04], [13.88, 6.87, 0.56], [3.16, 0.39, 0.4], [8.27, 5.06, 2.02], [0.49, 0.2, 12.54], [3.79, 1.95, 11.54], [10.31, 12.84, 0.32], [1.89, 10.3, 2.85], [8.04, 0.76, 8.25], [1.86, 1.14, 8.55], [11.15, 13.13, 3.86], [6.9, 9.89, 11.3], [5.66, 2.83, 10.45], [7.69, 11.23, 9.51], [4.9, 12.06, 4.56], [3.5, 13.21, 6.06], [7.82, 10.83, 2.07], [11.46, 9.07, 2.19], [11.42, 9.75, 4.41], [5.96, 4.94, 7.17], [12.77, 12.57, 6.7], [6.04, 1.21, 7.1], [4.31, 12.25, 11.17], [13.72, 11.06, 14.1], [9.68, 7.62, 11.58], [3.66, 5.93, 9.47], [11.02, 8.76, 10.03], [0.51, 13.63, 3.67], [10.51, 4.77, 2.52], [4.06, 10.31, 13.95], [0.08, 6.6, 10.31], [3.28, 0.92, 4.98], [14.02, 9.25, 7.63], [11.4, 7.7, 5.57], [8.78, 11.06, 14.14], [8.26, 4.32, 12.61]]}}, "density": {"method": "The volume that VASP's r²SCAN+rVV10 gave after the learned potential's quench.", "known_error": "It was about 4% under the measured density in 32 chalcogenide glasses and films.", "g_per_cm3": 3.35}, "thermal_conductivity": {"method": "Calculated by the harmonic theory of Allen and Feldman, in r²SCAN+rVV10 without spin, by our plane-wave PAW DFT code. That relaxed the cell's atoms again at its volume, to 0.003 eV/Å, and found its force constants by perturbation theory, at 300 eV and Γ. They were interpolated to 4×4×4 wavevectors, with the long-ranged forces of the Born charges. A mode's diffusivity sums its couplings to the others by the heat flux, and we gave that sum's delta function a Gaussian's standard deviation of 0.44 meV, which is four spacings of the lower half of the modes. The modes have Bose–Einstein statistics, and the structure is frozen at every temperature. Anharmonicity, the long free paths of sound waves, any electrons' heat and a film's interfaces are left out.", "known_error": "It usually reads low, and it failed its check on changes. For about 35 chalcogenide glasses and films at room temperature, it gave a median of about 0.75 of the measured value, and 0.6 to 1.15 for eight in ten. Most bulk selenides read about 0.7, as did Ge₂Sb₂Te₅, the best-measured film, while one laboratory's films and two Te-rich glasses mostly read high. It followed the changes among bulk Ge–Ga–Se glasses, but among like tellurides it did worse than assuming none. Other temperatures are unchecked, and many such glasses soften or crystallise below 600 K.", "at_300_k_w_per_m_k": 0.123, "along_x_y_and_z_at_300_k_w_per_m_k": [0.138, 0.114, 0.116], "by_temperature_w_per_m_k": {"100 K": 0.114, "150 K": 0.119, "200 K": 0.121, "250 K": 0.122, "300 K": 0.123, "400 K": 0.123, "500 K": 0.124, "600 K": 0.124}}, "dielectric_response": {"method": "Perturbation theory in r²SCAN+rVV10 by our DFT code, on one shifted k-point, with the ions' part from the harmonic modes at Γ. One soft mode can dominate that part in a cell.", "known_error": "These weren't checked against measurements, and defect levels in a quenched cell's gap can inflate them. In 99 chalcogenide cells the electronic constant was a median 6% above that of a method in VASP, and the static one 9%.", "electronic_dielectric_constant": 6.1, "static_dielectric_constant": 7.16, "mean_born_charges_e": {"P": 1.77, "S": -0.52, "Se": -0.06}}, "run_times": ["r²SCAN+rVV10 relaxation, perturbation theory with a field and Allen–Feldman sums in our DFT code (98 atoms): 839 s on 16 vCPUs (AMD EPYC)."]}